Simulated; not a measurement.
{"film": "amorphous Ga–Zn oxide (Ga:Zn = 1:5)", "defect": "an oxygen vacancy", "method": "Plane-wave PAW DFT in VASP 6.6.1, with the potentials In_d, Ga_d_GW, Zn, O and H, at 450 eV, in a periodic amorphous cell of about 72 metal atoms, made self-consistent at the one k-point (¼, ¼, ¼). Each run begins with a rough one in PBEsol, which in a charged cell gives a BRMIX warning, as it starts from neutral atoms. Every run is a single point at a structure that r²SCAN relaxed in our DFT code, in a cell that a learned potential had quenched. A defect's structure is a minimum from a search about one site. It needn't be the lowest there, nor its charge the stable one. The cell has one defect for about 100 O, and a uniform background cancels any charge. Its O are matched to the perfect film's by the least movement, which also names any vacant site, and a distance from the defect is from the nearest of that site and its H. r²SCAN and LAK are meta-GGAs, and HSE06 is a screened hybrid. A quadrupole coupling, as NMR sees it, is C_Q = eQV_zz/h, where V_zz is the largest principal value in size of the electric field gradient at the nucleus, with the atoms at rest and no spin. η is that tensor's asymmetry, from 0 to 1, and near 1 the sign of C_Q means little. Q is 2.85783 for ²H, −25.58 for ¹⁷O, 772 for ¹¹⁵In, 107 for ⁷¹Ga and 122 for ⁶⁷Zn, in mb (Pyykkö, Mol. Phys. 116, 1328, 2018), the last good to 8%. The cores are frozen, so their polarisation is left out. The atoms described are any H, any hydroxyl's O, the nearest metal to any H on metal and, where electrons are trapped, the nearby metal or pair of metals whose spheres gain most s electrons in r²SCAN. Beside an H, those must also match the metals that hold the electrons in our DFT code. If that leaves no O or no metal, the most changed one is added, which is that within 4 Å whose 1s level the defect moves most, up or down. In, Ga and Zn count as bonded to O within 2.65, 2.35 and 2.5 Å, and to H within 2.45, 2.2 and 2.25, and H to O within 1.3.", "film's_making": "The film is modelled by 7 cubic, periodic and stoichiometric cells of 150 atoms, with no surface and no hydrogen of their own. A learned potential cooled each from a melt, at 30 K/ps from 1,900 to 700 K, at no pressure. Most compositions were cooled more slowly, but those like this one then tend to crystallise. 1 more of this film's cells was dropped for beginning to crystallise. r²SCAN relaxed the cells to zero pressure, though a cube keeps a shear stress of about 1 GPa, and aged them: it put a vacancy (neutral, and +2) or a proton at each O, or a hydride beside each metal atom, relaxed, undid that and relaxed again, and kept any form that was over 0.04 eV lower with no O–O or metal–metal bond. A wider search can still find lower ones. A sputtered or ALD film isn't made so, and its structure may differ.", "known_errors": "Against PySCF's r²SCAN with all electrons in 11 small molecules, the gradients at In, Ga and Zn were on average 10 to 12% too small with the usual potentials, and 2 to 4% with semicore ones, which free the next s and p shells. With either they were about 4% too small at O, and 3% too large at H. In four cells of amorphous InGaZnO₄, semicore potentials raised In's by 10%, Ga's by 9% and Zn's by 4%. No value here is corrected for that. In five defects' cells with the usual potentials, a cutoff of 600 eV or four k-points moved an element's in r²SCAN by under 1% on average. No larger cell was tried, and no second code has repeated a film.", "lab_check": "Against seven measured couplings of Zn, Ga and O in crystalline oxides and hydroxides, r²SCAN's median miss was 20%, which misses our bar of 15%, LAK's 20% and HSE06's 18%. r²SCAN's were 20 to 26% too small at three Ga, 43% at the one Zn, and up to 17% too large at three O. With semicore potentials, which we tried afterwards, its median miss was 18%. We found none at In or H, or in a film.", "series": "Quadrupole couplings: oxygen vacancies in amorphous Ga–Zn oxide (Ga:Zn = 1:5)", "cell": {"name": "cell 5, site 128", "atoms_with_no_defect": "Ga12 Zn60 O78", "side_Å": 12.34, "film's_density_g/cm³": 5.27}, "charge": "0", "metals_about_the_vacant_site_in_the_perfect_film": "Zn4", "atoms_within_4_Å_of_the_defect_or_described_below,_by_their_numbers_in_this_cell,_xyz_in_Å": "the vacant site: 0.00 0.00 0.00; Zn 14: -0.77 -0.57 1.16; Zn 42: 1.56 -0.82 -0.31; Zn 62: 0.68 1.73 0.41; Zn 17: -2.16 0.24 -1.18; O 87: -2.52 0.25 0.76; O 80: -0.93 1.04 -2.41; O 111: 2.23 0.10 -1.94; O 122: 0.00 -0.39 2.97; O 93: -0.78 2.60 1.47; O 97: -1.64 -2.40 1.06; Zn 65: 0.69 -0.09 -3.18; Zn 69: 0.24 -3.13 0.88; O 77: 1.41 -2.91 -0.82; O 103: 1.52 2.84 -0.96; O 75: 1.88 2.12 2.08; Zn 46: 0.10 1.63 3.13; Zn 54: 1.91 -1.02 2.81; Zn 18: -2.66 2.21 1.04; Ga 11: 2.92 1.76 -1.41; O 119: -3.03 -1.50 -1.51; O 147: 1.71 -2.73 2.02; O 89: 3.64 -1.29 -0.02; Ga 6: -2.57 -2.98 -0.46", "nuclei": [{"nucleus": "¹⁷O of atom 87", "is": "the most changed O within 4 Å", "neighbours_(and_how_many_O_each_metal_has)": "Zn at 1.97 Å (3 O), Zn at 1.98 Å (4 O), Zn at 1.98 Å (3 O), Zn at 1.98 Å (4 O)", "from_the_defect_Å": 2.65, "in_the_perfect_film": "Zn at 1.93 Å (3 O), Zn at 1.94 Å (4 O), Zn at 1.95 Å (4 O), Zn at 2.15 Å (4 O)", "moved_from_there_Å": 0.25, "in_the_perfect_film_in_r²SCAN": {"C_Q_MHz": -3.03, "η": 0.64}, "C_Q_MHz": {"r²SCAN": -3.72, "LAK": -3.58, "HSE06": -3.79}, "η": {"r²SCAN": 0.72, "LAK": 0.75, "HSE06": 0.69}}, {"nucleus": "⁶⁷Zn of atom 42", "is": "a metal with a share of the trapped electrons", "neighbours": "O at 1.99, 2.15 and 2.16 Å; nearest metal Zn at 2.76 Å", "from_the_defect_Å": 1.79, "in_the_perfect_film": "O at 1.98, 2.00, 2.12, 2.13 and 2.16 Å; nearest metal Zn at 2.58 Å", "moved_from_there_Å": 0.21, "s_electrons_gained_in_r²SCAN": 0.09, "in_the_perfect_film_in_r²SCAN": {"C_Q_MHz": 28.3, "η": 0.03}, "C_Q_MHz": {"r²SCAN": 18.7, "LAK": 19.5, "HSE06": 19.5}, "η": {"r²SCAN": 0.73, "LAK": 0.76, "HSE06": 0.77}}], "other_atoms_within_4_Å": {"columns": "the atom (and its neighbours), its distance from the defect in Å, C_Q in MHz in the perfect film in r²SCAN, the same here in r²SCAN, LAK and HSE06, and η here in r²SCAN", "rows": ["Zn 14 (3 O, was 4 O) 1.51 -20.2 -16.1 -16.0 -16.2 0.28", "Zn 62 (3 O, was 4 O) 1.90 24.7 -13.7 -13.6 -14.1 0.57", "Zn 17 (3 O, was 4 O) 2.47 28.6 43.5 44.2 44.1 0.52", "O 80 (GaZn2) 2.79 5.43 5.63 5.31 5.84 0.27", "O 111 (GaZn3) 2.95 -2.55 -2.84 -2.73 -2.98 0.49", "O 122 (Zn4) 3.00 2.96 -2.10 -1.98 -2.17 0.77", "O 93 (GaZn3) 3.08 -2.40 -3.04 -2.88 -3.20 0.11", "O 97 (GaZn3) 3.10 3.41 3.75 3.63 3.81 0.84", "Zn 65 (4 O) 3.25 27.7 28.4 29.0 28.6 0.73", "Zn 69 (4 O) 3.26 -24.4 -21.1 -21.4 -22.0 0.60", "O 77 (GaZn3) 3.34 -3.67 -4.62 -4.41 -4.81 0.23", "O 103 (GaZn2) 3.36 5.89 5.93 5.52 6.14 0.28", "O 75 (GaZn3) 3.52 3.03 3.12 2.93 3.24 0.69", "Zn 46 (5 O) 3.53 11.8 7.6 7.9 -7.5 0.92", "Zn 54 (4 O) 3.55 26.8 16.6 16.9 16.8 0.68", "Zn 18 (4 O) 3.61 -12.2 -10.6 -10.8 -11.0 0.84", "Ga 11 (4 O) 3.69 12.1 12.5 12.5 13.0 0.80", "O 119 (GaZn2) 3.70 5.04 5.21 4.94 5.38 0.54", "O 147 (Zn3, was Zn4) 3.80 -1.84 -1.84 -1.76 -1.88 0.84", "O 89 (Zn4) 3.86 2.49 2.23 2.08 2.33 0.89", "Ga 6 (4 O) 3.97 -12.4 -9.7 -9.7 -10.1 0.34"]}, "run_times": ["r²SCAN ground state, with core levels and field gradients, in VASP, 2 runs (149 to 150 atoms): 395 to 551 s each on 16 vCPUs (AMD EPYC).", "LAK ground state, with core levels and field gradients, in VASP (149 atoms): 574 s on 16 vCPUs (AMD EPYC).", "HSE06 ground state, with core levels and field gradients, in VASP (149 atoms): 3,080 s on 16 vCPUs (AMD EPYC)."]}